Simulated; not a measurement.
{"formula": "La4N2Te3", "space_group": "Pnma", "property": "large polarons", "method": {"name": "r²SCAN+rVV10, by Fröhlich's model and Feynman's solution of it, from the band masses, the Born charges and the vibrations at Γ, with the response to a field in r²SCAN", "program": "dft", "known_error": "In our tests on six simple semiconductors and halides, the electrons' coupling lay within 20% of the value that follows from measurements in five (listed by Devreese, arXiv:cond-mat/0004497) and was half of it in CuCl (whose measured phonon we took from memory), and holes, edges of d or f bands and compounds of Pb, Bi or Po weren't tested."}, "notes": ["Spin–orbit coupling is left out. Where an edge is made of the levels of Te, other than s levels, it can change that carrier's mass severalfold, and the other values change with the mass.", "Masses are in electron masses, at the polar phonons' energy from each band edge, and α is the Fröhlich coupling. The model leaves out short-range forces, which can trap a carrier whatever its α.", "Here k is in the reciprocal vectors of the cell that is given.", "The remaining notes are on the crystal's structure and ground state.", "Without spin–orbit coupling, a narrow gap in r²SCAN+rVV10 of a compound of Sb, Te, Hg or Tl can be too wide as well as too narrow."], "caution": "Some of these results are doubtful; see the notes after them.", "values": {"electron_frohlich_coupling": 1.43, "electron_polaron_binding_meV": 45, "electron_polaron_mass_m_e": 0.96, "hole_frohlich_coupling": 1.63, "hole_polaron_binding_meV": 52, "hole_polaron_mass_m_e": 0.99, "mean_longitudinal_polar_phonon_meV": 31}, "structure": {"cell": {"a": 7.476, "b": 11.813, "c": 11.641}, "sites": [["La", "4c", 0.0885, 0.25, 0.1589], ["La", "4c", 0.2217, 0.25, 0.5297], ["La", "8d", 0.1479, 0.0508, 0.8906], ["N", "8d", 0.0553, 0.6218, 0.9664], ["Te", "4c", 0.4185, 0.25, 0.7701], ["Te", "8d", 0.0684, 0.5769, 0.6359]], "relaxed_in": "r²SCAN+rVV10", "starting_structure": "a calculated one from the Materials Project"}, "ground_state": {"method": "r²SCAN+rVV10", "program": "dft", "energy_above_hull_meV_per_atom": 0, "magnetic_order": "none"}, "notes_on_the_results": {"notes": ["ε∞ is 7.96 and ε₀ is 19.8, and 1/ε∞ − 1/ε₀, as a mean over directions, is 0.0743. The longitudinal polar modes that screen most lie between 13 and 61 meV. One mean stands for them only roughly.", "Electrons, at a point near k = (0.36, 0, 0): the conductivity mass is 0.73, and α uses ⟨√m⟩² = 0.74. Summed over the polar modes, α is 1.43, and with a mean phonon of 31 meV the length √(ħ/2mω) is 12.9 Å. The polaron is bound by 45.2 meV, and its mass is 0.96.", "Holes, at Γ: the conductivity mass is 0.59, and α uses ⟨√m⟩² = 0.93. Summed over the polar modes, α is 1.63, and with a mean phonon of 31 meV the length √(ħ/2mω) is 11.4 Å. The polaron is bound by 51.9 meV, and its mass is 0.99. With the band's anisotropy, the coupling is taken to add to the polaron's mass as α = 2.60 would in a round band. By direction and band, the masses run from about 0.21 to 4.2 or more, so one mass stands for them only roughly.", "With so narrow a calculated gap, ε∞ and a light band's mass can be far off, and the polarons' values with them.", "The remaining notes are on the crystal's structure and ground state.", "Learned potentials relaxed some other structures of this formula and put them higher, and DFT didn't calculate them, so one may still be lower."]}, "run_times": {"this_property": ["r²SCAN+rVV10 finite-difference Γ-point phonons with their ground state (36 atoms, 24 k-points): 23 min on 16 vCPUs (Intel Xeon).", "r²SCAN DFPT permittivity and Born charges with their ground state (36 atoms, 24 k-points, further k-points of its own for the field's response): 2.0 min on 16 vCPUs (AMD EPYC).", "r²SCAN+rVV10 single point with band energies, 3 runs (36 atoms, 12 k-points): from 11 s (bands at 1 k-point) to 2.5 min (bands at 99 k-points) on 16 vCPUs, summing to 3.8 min.", "Together these used 7.6 vCPU-hours."]}}